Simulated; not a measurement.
{"formula": "La4Bi2AsSe", "space_group": "P2/m", "property": "plasma frequency and Fermi velocity", "method": {"name": "r²SCAN+rVV10", "program": "The DFT code and BoltzTraP2 26.3.1", "known_error": "In our tests on 28 metals, its plasma frequencies missed the measured ones by 13% in the median and were mostly too high, most of all in the magnets Fe and FeSn, at 1.7 and 2.6 times the measured."}, "notes": ["BoltzTraP2 interpolated the bands from 562 irreducible k-points. The sums over the Fermi surface are at 300 K, without spin–orbit coupling. The plasma frequency is Drude's, unscreened. All electrons are taken to have one mean free path λ, which isn't calculated. Correlations that make electrons heavier are left out."], "values": {"plasma_frequency_eV": 3.04, "rms_fermi_velocity_1e5_m_per_s": 6.15, "resistivity_times_mean_free_path_1e-16_ohm_m2": 32.9, "lowest_plasma_frequency_eV": 2.98, "highest_plasma_frequency_eV": 3.1, "resistivity_times_mean_free_path_along_best_axis_1e-16_ohm_m2": 31.8, "resistivity_times_mean_free_path_along_worst_axis_1e-16_ohm_m2": 34.4}, "structure": {"cell": {"a": 7.8, "b": 4.506, "c": 7.816, "beta": 109.41}, "sites": [["La", "2m", 0.2405, 0, 0.7326], ["La", "2n", 0.2506, 0.5, 0.2649], ["Bi", "1a", 0, 0, 0], ["Bi", "1e", 0.5, 0.5, 0], ["As", "1f", 0, 0.5, 0.5], ["Se", "1g", 0.5, 0, 0.5]], "relaxed_in": "r²SCAN+rVV10", "starting_structure": "a calculated one from the Alexandria database"}, "ground_state": {"method": "r²SCAN+rVV10", "program": "dft", "energy_above_hull_meV_per_atom": 32, "magnetic_order": "none"}, "notes_on_the_results": {"notes": ["The plasma frequency is 3.10 eV along b, 3.04 normal to the bc plane and 2.98 along c, with a root mean square of 3.04. On their own k-mesh, these sums have 0.30 states per eV and atom at the Fermi level.", "The resistivity times λ is 31.8 × 10⁻¹⁶ Ω m² along b, 32.5 at 12° from the normal to the bc plane and 34.4 at 12° from c, with a harmonic mean of 32.9."]}, "run_times": {"this_property": ["r²SCAN+rVV10 single point with band energies, 5 runs (8 atoms, 168 k-points): from 12 s (bands at 78 k-points) to 23 s (bands at 562 k-points) on 16 vCPUs (AMD EPYC), summing to 96 s.", "BoltzTraP2, band interpolation and Boltzmann transport, 3 runs (8 atoms, 2 bands): from 2 s (78 irreducible k-points) to 3 s (562 irreducible k-points) on 4 vCPUs (AMD EPYC), summing to 8 s.", "Together these used 26 vCPU-minutes."]}}